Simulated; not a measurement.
{"formula": "TmCd3", "space_group": "Cmcm", "property": "surface energy and work function", "of": {"face": "(1 1 0)", "termination": "Cd, with Cd at 0.34 Å and Cd at 1.12 Å beneath it as cut"}, "method": {"name": "r²SCAN on a slab", "program": "our DFT code", "known_error": "In our r²SCAN tests, work functions were 0.2 eV too low on average and up to 0.7 (37 faces of 16 crystals), and five elements' mean surface energies within 21% of measurement; compounds' are untested."}, "notes": ["The surface stress is rough: in our test on one face of a metal, it went from 0.8 to 1.9 N/m with the mesh and the thickness.", "The cut breaks 26.1 Cd–Cd (2.97 to 3.28 Å) and 13.0 Tm–Cd (3.28 to 3.58 Å) bonds per nm², for the two new faces together.", "The slab is bare and stoichiometric. A learned potential (PET-OMat) chose its cut and starting positions, from which r²SCAN relaxed it. A reconstruction may have been missed, and no other thickness was tried.", "The remaining notes are on the crystal's structure and ground state.", "Tm is calculated as trivalent, with its 4f electrons held in the core, so their moment and levels are left out. Its PAW file is pslibrary's, regenerated with an added f projector that was set by agreement with VASP."], "caution": "The crystal's structure or ground state is in some doubt; see the notes after the results.", "values": {"surface_energy_J_per_m2": 0.83, "work_function_eV": 4.03, "tensile_surface_stress_averaged_over_directions_N_per_m": 0.7, "outer_atoms_move_out_from_slab_middle_A": {"Cd": -0.18}}, "structure": {"cell": {"a": 7.092, "b": 10.674, "c": 4.785}, "sites": [["Tm", "4c", 0, 0.1325, 0.25], ["Cd", "4c", 0, 0.677, 0.25], ["Cd", "8g", 0.2149, 0.4047, 0.25]], "relaxed_in": "r²SCAN", "starting_structure": "a measured one from the Crystallography Open Database", "slab": {"atoms": 24, "thickness_A": 17.7, "surface_cell": {"a": 4.78, "b": 6.41, "gamma": 90.0}}}, "ground_state": {"method": "r²SCAN", "program": "our DFT code", "energy_above_hull_meV_per_atom": 0, "magnetic_order_without_4f_moments": "none"}, "notes_on_the_results": {"notes": ["The remaining notes are on the crystal's structure and ground state.", "Only estimates put some other structures of this formula higher, so one may still be lower. They rest on stored DFT results in VASP's r²SCAN, shifted by a fit to the scale of our DFT code's r²SCAN. Only the shift depends on structures that a learned potential relaxed."]}, "run_times": {"this_property": ["The learned potential PET-OMat, first guess at the structure, which DFT may not use (8 atoms): 9 s on 4 vCPUs (AMD EPYC).", "The learned potential PET-OMat, screening and relaxations of candidate slabs, 3 runs (at most 112 atoms): from 24 s (1 face) to 2.0 min (12 faces) on 16 vCPUs (AMD EPYC), summing to 3.1 min.", "Our DFT code, r²SCAN relaxation in a fixed cell, 4 runs (24 atoms, cell with vacuum): from 34 s to 47 s (both of those: 48 k-points, 4 steps) on 16 vCPUs (AMD EPYC), summing to 2.5 min.", "Our DFT code, r²SCAN single point, 7 runs: from 18 s (8 atoms, 1,134 k-points) to 51 s (24 atoms, 96 k-points, cell with vacuum) on 16 vCPUs (AMD EPYC), summing to 4.3 min.", "Together these used 2.7 vCPU-hours.", "These runs were for 4 cuts of its faces together."]}}